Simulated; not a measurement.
{"formula": "VCr14Mn", "space_group": "Cmmm", "property": "magnetocrystalline anisotropy and orbital moments", "method": {"name": "r²SCAN with spin–orbit coupling, in the projected form, by second variation, summed by tetrahedra, without the spins' canting", "program": "dft", "known_error": "On 20 ferromagnetic metals in our tests, given their measured structures and orders, it had the measured easy direction for 16 and the anisotropy constant within a factor of two for 10, but another order can reverse its sign. r²SCAN has no unique form for spins that can tilt. On 60 random magnets with small cells, in the DFT code but with smearing, older PAW data and coarser k-meshes, the spin–orbit part in its multicollinear form, which we trust less, differed from the projected form's by a median of 21%, and had the other sign for 6."}, "notes": ["The anisotropy is for 0 K, and includes the dipolar energy. We haven't tested the orbital moments against measurements.", "The remaining notes are on the crystal's structure and ground state.", "r²SCAN puts the magnetic metals Cr, Fe and Co too low in energy beside many of their compounds, so one that has been made can seem unstable, most of all where that element is among its competing phases.", "r²SCAN can give a metal moments that are too large, or that the real one lacks, and can choose the wrong order.", "r²SCAN's large moments on Cr made several metals' volumes over 5% too large in our tests."], "structure": {"cell": {"a": 5.929, "b": 8.386, "c": 8.387}, "sites": [["V", "2a", 0, 0, 0], ["Cr", "2c", 0.5, 0, 0.5], ["Cr", "2d", 0, 0, 0.5], ["Cr", "4e", 0.25, 0.25, 0], ["Cr", "4f", 0.25, 0.25, 0.5], ["Cr", "8n", 0, 0.2514, 0.2504], ["Cr", "8o", 0.249, 0, 0.2507], ["Mn", "2b", 0.5, 0, 0]], "relaxed_in": "r²SCAN", "starting_structure": "a calculated one from the Alexandria database"}, "values": {"anisotropy_constant_MJ_per_m3": 0.01, "anisotropy_energy_meV_per_magnetic_atom": 0.0008, "easy_axis": "c", "direction_is_clear_of_the_k_point_error": true, "orbital_moments_μB": {"spins along c": {"V": -0.016, "Cr1": -0.011, "Cr2": -0.011, "Cr3": -0.012, "Cr4": -0.01, "Cr5": -0.011, "Cr6": -0.01, "Mn": 0.008}, "spins along a": {"V": -0.016, "Cr1": -0.011, "Cr2": -0.01, "Cr3": -0.011, "Cr4": -0.01, "Cr5": -0.011, "Cr6": -0.011, "Mn": 0.008}}}, "ground_state": {"method": "r²SCAN", "program": "dft", "energy_above_hull_meV_per_atom": 19, "magnetic_order": "ferrimagnetic"}, "notes_on_the_results": {"notes": ["In the calculated order, spins are opposed in all of the Cr2–Cr6 pairs at 2.56 Å and in all of the Cr4–Cr5 pairs at 2.56 Å. An element's sites are numbered as they come in the structure. The real crystal's pattern can be another.", "Spin–orbit coupling is added to the collinear state by second variation. In r²SCAN the spin moments within atomic spheres are V 1.77, Cr1 2.55, Cr2 2.49, Cr3 −2.44, Cr4 −2.52, Cr5 2.53, Cr6 −2.48, Mn 3.12 μB. The magnetic atoms are taken to be those of V, Cr1, Cr2, Cr3, Cr4, Cr5, Cr6 and Mn.", "The easiest direction is c. Spins along a cost 0.0008 meV per magnetic atom more, and along b, the hardest, 0.0008. The barrier between the first two is K = 0.0102 MJ/m³, to within about 0.0010 from the k-points and how they are summed.", "In meV per magnetic atom, the energy along a less that along c is made of +0.0006 from spin–orbit coupling in second variation with smearing, +0.0000 from removing the smearing and +0.0002 from the dipolar fields between the atoms (without a sample's shape). Half the change in each element's spin–orbit energy is V +0.0000, Cr +0.0005, Mn +0.0002. That splits what two elements cause together equally between them, and would add up to the first part if second order were exact.", "Orbital moments are means over a site's atoms, projected on orthogonalised (Löwdin) atomic orbitals, in second variation, and positive where parallel to the atom's spin.", "The dipolar part is summed over the spin density of the run without spin–orbit coupling. It leaves out each atom's field on itself, taking an atom to be all the points that lie nearest to it.", "In its projected form, r²SCAN sees the spin density only along the direction that is being tested, so a tilt of the spins away from that direction has no exchange field. Symmetry lets the spins cant when they lie along some of these directions. The projected form leaves out the energy of that canting, which can exceed the whole anisotropy, and reverse its sign.", "The finest k-mesh has 2,048 points. The directions' energies are summed on it by tetrahedra, which have no smearing but converge more slowly with the k-mesh. The density, the spin and orbital moments and the elements' shares have a Gaussian smearing of 0.1 eV. The PAW data and the cutoff, of 528 eV, are the defaults of the DFT code."]}, "run_times": {"this_property": ["r²SCAN single point (16 atoms, 256 k-points, spin-polarised): 30 s on 8 vCPUs (Intel Xeon).", "NumPy and SciPy, dipolar sum over the spin density: 5 s on 8 vCPUs (Intel Xeon).", "r²SCAN single point with force-theorem magnetic anisotropy, continued from the converged state (16 atoms, 256 k-points, 2,048-point k-mesh for the non-self-consistent bands, spin-polarised): 5.9 min on 8 vCPUs (Intel Xeon).", "Together these used 52 vCPU-minutes."]}}